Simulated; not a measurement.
{"formula": "NiInZrSe3", "space_group": "P2_1/m", "property": "magnetic ground state among collinear orders", "method": {"name": "r²SCAN", "program": "dft", "known_error": "On metals of V to Ni other than oxides and halides in our tests, it told rightly whether a magnet has a net moment or is an antiferromagnet in 82 of 96, made strong magnets' net moments 14% too large on average, and gave moments to 13 of 22 that have no magnetic order. Its competing phases and elements may have used any of our builds. Put on one zero, their energies agreed within 0.13 meV per atom in nine of ten, but about one magnetic run in fifty ended in another state."}, "notes": ["The moments are spins alone, and a site's is that within a sphere whose radius is about 0.4 of its atom's shortest bond.", "A label such as Se3 counts that element's sites, in the structure's order.", "Plain r²SCAN's moments in the antiferromagnetic metals that we tested were about right where the measured ones are large, but 1 to 2 μB too high where those are about 2 μB or less. Plain r²SCAN also gives moments, small or large, to many metals that have no magnetic order.", "Without a U, r²SCAN can turn an insulating sulfide or selenide with moments into a metal, as r²SCAN did GaV₄S₈ in our tests, though most such metals had no gap in HSE06 either."], "caution": "Some of these results are doubtful; see the notes after them.", "structure": {"cell": {"a": 8.816, "b": 3.788, "c": 9.159, "beta": 111.22}, "sites": [["Ni", "2e", 0.0856, 0.25, 0.0927], ["In", "2e", 0.22, 0.25, 0.7357], ["Zr", "2e", 0.6929, 0.25, 0.6697], ["Se", "2e", 0.1079, 0.25, 0.3638], ["Se", "2e", 0.5373, 0.25, 0.3437], ["Se", "2e", 0.7939, 0.25, 0.9784]], "relaxed_in": "r²SCAN", "starting_structure": "a calculated one from the Alexandria database"}, "values": {"magnetic_order": "antiferromagnetic", "kind_of_order_is_decided_in_this_method": false, "net_moment_μB_per_formula_unit": 0.0, "site_moments_μB": {"Ni": [0.47, -0.47], "Se3": [0.05, -0.05]}, "list_of_orders": [{"order": "the ground state's order (spins opposed in none of the Ni–Ni pairs at 2.64 Å, all at 8.30 Å and all at 8.35 Å)", "energy_meV_per_magnetic_atom": -2.7}, {"order": "spins opposed in none of the Ni–Ni pairs at 2.64 Å, all at 8.30 Å and none at 8.35 Å", "energy_meV_per_magnetic_atom": -1.6}, {"order": "spins opposed in none of the Ni–Ni pairs at 2.64 Å, none at 8.30 Å and all at 8.35 Å", "energy_meV_per_magnetic_atom": -1.5}, {"order": "parallel spins", "energy_meV_per_magnetic_atom": 0}]}, "ground_state": {"method": "r²SCAN", "program": "dft", "energy_above_hull_meV_per_atom": 91}, "notes_on_the_results": {"notes": ["By their coarse meshes of k-points, the list's energies can be several meV off.", "The magnetic order is undecided, since the lowest states are too close to rank with confidence. One of them has a net moment of 0.5 μB per formula unit, and the values are for another. Spins are parallel out to 7.58 Å, and opposed in all of the Ni–Ni pairs at 8.30 Å and in all at 8.35 Å. The spins form alternating (1 0 −1) layers, 7.4 Å apart. DFT often gives a metal weak moments that the real one lacks, so this one's may not be real.", "This is the lowest state found from ten collinear starts. The list's distances and energies, per Ni, are from rougher runs with fewer k-points, on the structure relaxed from parallel spins. With the two compared states relaxed and with the full k-points, this state lies 1.6 meV per Ni below parallel spins. The list leaves out further states, from +4.0 up."]}}